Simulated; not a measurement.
{"step": "Ir(EtCp)(chd)* + O* → Ir(EtCp)* + cyclo[CH(O)CHCH2CH2CHCH]*", "abbreviations": {"EtCp": "ethylcyclopentadienyl, C7H9", "chd": "1,3-cyclohexadiene, C6H8"}, "face": "Ir(111)", "about": "Part of a network of reactions for the thermal atomic layer deposition of Ir on itself. The slab was cut from the crystal at rev-vdW-DF2's lattice (a = 3.859 Å), and is 11.1 Å thick, with its lowest 67% of atoms held. In rev-vdW-DF2's tests of this slab with Cl, CO and an adatom, a finer k-mesh than the energies' moved an energy of adsorption by up to 0.02 eV (1.0%), a wider cell (where the site was the same) by 0.05 eV (2.3%), and more held layers by 0.06 eV (2.9%), where the percentages are of those energies' mean size.", "method": "Plane-wave PAW DFT in our DFT code. rev-vdW-DF2 made the structures and vibrations, from starts that learned potentials proposed, and r²SCAN+rVV10, optB88-vdW and RPBE are single points on those structures. optB88-vdW is close kin to rev-vdW-DF2, so their agreement shows little, and RPBE has no dispersion, so it binds large fragments too weakly. A star marks what is adsorbed. Each fragment is alone in its cell on a clean face, where a film that grows is crowded and rough. Energies are electronic, with no zero-point energy unless they say so. The slab is Ir150, with its lowest 100 atoms held, in a cell of 1.61 nm² by 32.5 Å, with a dipole correction. Its k-mesh is 2×2 shifted for structures and 3×3 shifted for energies, which are extrapolated from a Gaussian smearing of 0.2 eV. Each energy had a search for lower electronic states. rev-vdW-DF2's also tested for a magnet, and the other methods have spin only where it found one. Wavenumbers are with the slab held still, so by the reduced mass the stretch of a bond to one of its atoms is too low, by up to about half where that atom is much the lighter. Reactants and products are each at their lowest found, and apart, from runs that aren't among those timed here. For a metal complex that any cycle doses, a whole silane, H2, O2, O3 and N2O, that is only among the forms in which it lands from the gas. Atoms count as bonded within 1.22 times the sum of their covalent radii plus 0.1 Å, and hollows of different stacking aren't told apart.", "search": "The learned potential PET-MAD began 64 scans, and refined the lowest. Another learned potential climbed from 32 copies of the lowest tops. DFT tried 3 of the lowest paths, and a lower one may exist. Moves between sites and conformers are taken to be faster than the step. One calculator jumped between all these structures, which is the likely cause of any warning on its trajectory's energy.", "known_errors": ["Against 15 barriers of small molecules on Ru, Rh, Ir and NiAl, derived from measurements (three are those of functionals that match molecular beams, one of them RPBE), the mean absolute error was 0.41 eV (46% of the mean size) in rev-vdW-DF2, 0.50 (55%) in r²SCAN+rVV10, 0.35 (39%) in optB88-vdW and 0.16 (18%) in RPBE. On average rev-vdW-DF2 put the 7 from the gas 0.56 eV (77%) too low, the 5 splittings on the surface 0.29 eV (31%) too low and the 3 recombinations 0.28 eV (22%) too high. In rev-vdW-DF2, 29 differences between them of over 0.2 eV (0.87 on average) were 58% off, and 86% had the right sign. So rev-vdW-DF2 missed our pass mark (0.2 eV and 25%, with differences under 50% off and 85% right in sign). RPBE met it. Trends between faces are barely tested. No measured case had a halogen, a precursor or a large ligand, or was on Mo or a silicide.", "In all 26 whole reactions that were checked against tabulated enthalpies (of metal halides, carbonyls and RuO₄), all four methods put the way from the gaseous precursor to the film too far uphill, by a mean 1.6 to 1.9 eV a molecule (47% to 57% of the mean size). Their spread doesn't show this error, and how it's shared among the steps is unknown.", "A random 162 steps were searched again on PET-MAD alone, about three times as hard and from another seed. In rev-vdW-DF2 its top was over 0.1 eV lower (about 14% of a typical barrier) in 24, and that much higher in 11. Only 10 of the lower ones were converged saddles that lead to the products, and those were at most 0.5 eV lower.", "As a test of the program alone, VASP made r²SCAN+rVV10 single points on the same structures for 1099 steps of smaller fragments without spin. Its barriers differed from our DFT code's by a mean 0.004 eV (0.6% of their mean size), and by at most 0.03."], "outcome": "On the lowest proposed path DFT couldn't converge this step's saddle, so the barrier is only an estimate, which may be too high or too low. The top is no stationary point: DFT relaxed it with its reacting coordinates held where PET-MAD's path was highest, and with springs on any other bond within the adsorbate that was about to part. Its distances from the slab were held too, as a first relaxation slid away from that point or was otherwise unsound. ", "reaction_energy_eV": {"rev-vdW-DF2": -2.53, "r²SCAN+rVV10": -2.78, "optB88-vdW": -2.43, "RPBE": -1.87, "range": "0.91 eV, 38% of their mean size (0.35 eV without RPBE)", "signs": "agree"}, "in_rev-vdW-DF2": {"apart": {"Ir(EtCp)(chd)*": "C to 1 Ir", "O*": "O to 3 Ir", "Ir(EtCp)*": "Ir to 3 Ir", "cyclo[CH(O)CHCH2CH2CHCH]*": "O to 1 Ir; C to 1 Ir (×3)"}, "at_the_top": {"bonds_to_the_slab_Å": {"C18–Ir(s)": [2.08], "C30–Ir(s)": [2.13], "O32–Ir(s)": [2.05, 2.05, 2.07]}, "own_bonds_Å": {"C2–C6": 1.54, "Ir1–C9": 2.32, "C6–C9": 1.49, "Ir1–C10": 2.23, "C9–C10": 1.44, "Ir1–C12": 2.16, "C10–C12": 1.44, "Ir1–C14": 2.18, "C12–C14": 1.44, "Ir1–C16": 2.25, "C9–C16": 1.44, "C14–C16": 1.44, "Ir1–C18": 2.21, "Ir1–H19": 1.71, "C18–H19": 1.27, "Ir1–C20": 2.15, "C18–C20": 1.49, "Ir1–C22": 2.26, "C20–C22": 1.42, "C22–C24": 1.51, "C24–C27": 1.54, "C18–C30": 1.5, "C27–C30": 1.54}, "bader_charge_e": -0.57, "bader_charges_e": {"Ir1": 0.47, "C2": 0.03, "C6": 0.07, "C9": -0.03, "C10": -0.11, "C12": -0.09, "C14": -0.09, "C16": -0.1, "C18": -0.2, "C20": -0.19, "C22": -0.09, "C24": 0.06, "C27": 0.04, "C30": -0.08, "O32": -0.79}, "work_function_eV": {"clean": 5.75, "with_it": 4.32}, "d_band_centre_of_the_bonded_atoms_when_clean_eV": -2.13, "largest_move_of_a_slab_atom_Å": 0.11, "wavenumbers_cm-1": "22i 15i 23 41 57 66 67 92 100 115 157 185 196 206 215 294 308 331 332 349 351 369 393 455 492 497 522 529 560 583 592 641 648 713 772 797 808 810 830 847 849 879 884 888 915 930 954 976 997 1020 1021 1028 1034 1040 1085 1115 1163 1174 1186 1194 1211 1247 1269 1291 1299 1302 1324 1330 1339 1349 1361 1378 1390 1414 1423 1425 1440 1442 1460 1787 2792 2873 2916 2917 2935 2941 2971 2979 2981 3013 3014 3031 3102 3137 3143 3153"}}, "notes": ["Ir(EtCp)(chd)* is taken as it lands from the gas, with no full bond from its Ir to the slab. A form with one may be much lower, and may be the one in which it lands on another face.", "Whatever has over nine atoms other than H is in a wider cell than the rest. Each energy is taken against its own cell's clean slab."], "run_times": ["a search for a fragment's poses with the learned potential PET-MAD (181 atoms): 1,815 s on 16 vCPUs (AMD EPYC).", "a search for a step's saddles with the learned potential PET-MAD (182 atoms): 13,394 s on 16 vCPUs (AMD EPYC).", "rev-vdW-DF2 search for a saddle and its ends in our DFT code, with the learned potential PET-MAD choosing the steps (182 atoms): 11,992 s on 16 vCPUs (AMD EPYC).", "rev-vdW-DF2 relaxation of a slab in our DFT code (150 atoms): 177 s on 16 vCPUs (AMD EPYC).", "a run of our DFT code that needed more memory, 2 runs (150 to 182 atoms): 257 to 272 s each on 16 vCPUs (AMD EPYC).", "rev-vdW-DF2 single point on a slab in our DFT code, with a search for lower electronic states, 2 runs (150 to 182 atoms): 840 to 979 s each on 32 vCPUs (AMD EPYC).", "r²SCAN+rVV10 single point on a slab in our DFT code, with a search for lower electronic states, 2 runs (150 to 182 atoms): 796 to 864 s each on 16 vCPUs (AMD EPYC).", "optB88-vdW single point on a slab in our DFT code, with a search for lower electronic states, 2 runs (150 to 182 atoms): 234 to 311 s each on 16 vCPUs (AMD EPYC).", "RPBE single point on a slab in our DFT code, with a search for lower electronic states, 2 runs (150 to 182 atoms): 158 to 231 s each on 16 vCPUs (AMD EPYC).", "rev-vdW-DF2 single point on a slab in our DFT code, with a search for lower electronic states (150 atoms): 92 s on 16 vCPUs (AMD EPYC).", "searches for saddles and their ends with a learned potential, and not DFT (182 atoms): 40 s on one shared H100.", "rev-vdW-DF2 relaxation of a held top in our DFT code, with the learned potential PET-MAD choosing the steps (182 atoms): 471 s on 16 vCPUs (AMD EPYC).", "rev-vdW-DF2 force constants of an adsorbate by finite differences in our DFT code, 6 runs (182 atoms): 1,745 to 2,236 s each on 16 vCPUs (AMD EPYC)."]}